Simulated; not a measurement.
{"formula": "Sc3Ni20P6", "space_group": "Fm-3m", "property": "orbital make-up of the electronic states", "method": {"name": "r²SCAN, with Löwdin's projections of the states", "program": "our DFT code", "known_error": "In our tests on 61 crystals, our DFT code and VASP agreed within 0.05 eV on a centre and 1 point on a share nine times in ten, but another choice of orbitals often changes a share by 10 to 60% of itself, and typically moves a centre by 0.1 eV, or by 0.3 for an early metal's d and 0.7 for a metal's p."}, "notes": ["Our DFT code projects the states on free atoms' orbitals, made orthogonal by Löwdin's method, and our own script averages over energy, so counts and shares are approximate.", "A shell's centre is the mean energy of the middle 80% of its filled states, over all its element's atoms, and its marks are the means around their 10% and 90% points. Its count includes its share of the bonds, so a formally empty shell has one too.", "Energies are from the Fermi level, and states are counted down to −12 eV, or −17 for Sc 3d and P 3p. A shell may have gaps between its marks, so its centre is a mean and needn't be a level. Weight in a distant band can pull a mark far out, and the centre too.", "Densities of states are of both spins, and are converged to about 5%, except beside narrow peaks and in dips. Those at the Fermi level are averaged over about 0.1 eV, so beside a steep edge they take in its tail.", "The rest of the states lies in shells that aren't named, such as most elements' outer s, or in no orbital, as between the atoms. Most metals' empty p shells aren't projected on, so their neighbours' counts and shares take in part of that weight.", "The d shell of Sc is wide enough to take in part of the neighbours' states, so its weight in the filled states and at the Fermi level can be too high."], "values": {"filled_shells": {"Sc 3d": {"electrons_per_atom": 1.9, "centre_eV": -2.72, "lower_mark_eV": -5.8, "upper_mark_eV": -0.7}, "Ni 3d": {"electrons_per_atom": 8.9, "centre_eV": -2.4, "lower_mark_eV": -4.2, "upper_mark_eV": -1.0}, "P 3p": {"electrons_per_atom": 3.8, "centre_eV": -6.25, "lower_mark_eV": -7.8, "upper_mark_eV": -3.0}}, "states_at_the_fermi_level_per_eV_per_atom": 0.41, "mean_states_per_eV_per_atom_in_ranges_from_the_fermi_level": {"−1.5 to 0 eV": 1.08, "−0.3 to 0 eV": 0.33, "0 to 0.3 eV": 0.46, "0 to 1.5 eV": 0.41}, "shares_at_the_fermi_level_percent": {"Ni 3d": 66, "P 3p": 10, "Sc 3d": 9, "the rest": 15}, "states_at_the_fermi_level_per_eV_per_atom_of_its_element": {"Sc 3d": 0.34, "Ni 3d": 0.39, "P 3p": 0.19}}, "structure": {"cell": {"a": 11.051}, "sites": [["Sc", "4a", 0, 0, 0], ["Sc", "8c", 0.25, 0.25, 0.25], ["Ni", "32f", 0.3846, 0.3846, 0.3846], ["Ni", "48h", 0, 0.1756, 0.1756], ["P", "24e", 0.2618, 0, 0]], "relaxed_in": "r²SCAN", "starting_structure": "a calculated one from the Alexandria database"}, "ground_state": {"method": "r²SCAN", "program": "our DFT code", "energy_above_hull_meV_per_atom": 11, "magnetic_order": "none"}, "notes_on_the_results": {"notes": ["Within 1.5 eV of the Fermi level the density of states, per eV and atom and averaged over about 0.1 eV, is highest (2.48) at −1.05 eV. It stays above half of that from −1.43 to −0.83 eV. Within 1.5 eV of the Fermi level it is lowest (0.19) at −0.30 eV."]}, "run_times": {"this_property": ["Our DFT code, r²SCAN single point with density of states (29 atoms, 6×6×6 k-mesh, 11×11×11 k-mesh for the density of states): 75 s on 16 vCPUs (Intel Xeon)."]}}